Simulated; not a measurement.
{"formula": "La2Cd2AsPO2", "space_group": "P4mm", "property": "refractive index and optical absorption", "method": {"name": "r²SCAN by independent particles, moved to HSE06's gap, without excitons, local fields, phonons or spin–orbit coupling", "program": "dft", "known_error": "In our tests on 54 crystals with direct gaps over 1.2 eV, it missed the refractive index measured below the gap by 3% on average, while Abbe numbers were about a quarter too high, and absorption near the edge was often only half the measured."}, "notes": ["r²SCAN misplaces the f levels of La, so the transitions from or to them are unreliable.", "The onsets share the error of HSE06's gap. In our tests on 150 semiconductors to which it gave 1 to 4 eV, HSE06 missed the measured gap by 0.3 eV on average, and was up to about 1 eV too narrow in ionic ones.", "The remaining notes are on the crystal's structure and ground state.", "The gap in r²SCAN is typically 20 to 30% too narrow, by our tests."], "caution": "Some of these results are doubtful; see the notes after them.", "values": {"refractive_index_at_long_wavelengths": 2.97, "electronic_permittivity": 8.82, "refractive_index_at_589_nm": 3.46, "refractive_index_at_589_nm_by_polarisation": {"across c": 3.54, "along c": 3.28}, "birefringence_at_long_wavelengths": 0.073, "birefringence_at_589_nm": 0.26, "abbe_number": null, "onset_of_direct_absorption_at_1_per_μm_eV": 2.07, "onset_above_band_gap_eV": 0.11, "onset_of_direct_absorption_at_10_per_μm_eV": 2.67, "direct_absorption_at_589_nm_per_μm": 1.3, "efficiency_of_an_ideal_solar_cell_0.5_μm_thick_by_direct_absorption_percent": 19.6}, "structure": {"cell": {"a": 4.204, "c": 9.221}, "sites": [["La", "1a", 0, 0, 0], ["La", "1b", 0.5, 0.5, 0.253], ["Cd", "2c", 0.5, 0, 0.6338], ["As", "1a", 0, 0, 0.4408], ["P", "1b", 0.5, 0.5, 0.8156], ["O", "2c", 0.5, 0, 0.1267]], "relaxed_in": "r²SCAN", "starting_structure": "a calculated one from the Open Quantum Materials Database"}, "ground_state": {"method": "r²SCAN", "program": "dft", "energy_above_hull_meV_per_atom": 5, "magnetic_order": "none"}, "notes_on_the_results": {"notes": ["Every transition is moved up by 0.32 eV, which makes the least direct gap 1.97 eV, as in HSE06. That is also its band gap.", "The transition across r²SCAN's least direct gap, at Γ, is forbidden or nearly so: its Kane energy 2|p|²/m is under 0.01 eV. The first transition at that point whose mean Kane energy is 1 eV or more lies 0.05 eV higher.", "Some polarisation reaches 1 per μm at 2.05 eV, and at 2.58 eV all of them do, a spread of 0.53 eV. By axis, it is first reached at 2.05 eV across c and 2.58 eV along c.", "Up to 9 eV, the mean ε₂, smoothed by 0.1 eV, has peaks of 6.4 at 2.9 eV and 24 at 3.9 eV.", "Light of 589 nm lies above the direct gap, so the index there is the real part of a complex one, which we haven't tested and which can change fast with the wavelength. The mean index rises by 0.4894 from 656 to 486 nm, for an Abbe number of 5.0, which doesn't count, since the crystal absorbs at or near those wavelengths.", "Sunlight (AM1.5G) offers 15.4 mA/cm² above the band gap of 1.97 eV, of which a film 500 nm thick on a mirror, with no reflection at its front, absorbs 12.8. With only the radiative loss of a perfect absorber with that gap, a film's efficiency would be 19.6%.", "Spin–orbit coupling, which is left out, narrows the band gap by 0.07 eV, and may move the onsets by as much."]}, "run_times": {"this_property": ["HSE06 single point with band energies (8 atoms, 64 k-points, bands at 2 k-points): 21 s on 16 vCPUs (Intel Xeon).", "r²SCAN single point with independent-particle optics (8 atoms, 100 k-points, 50-point k-mesh for the optics, 103 bands, k·p interpolation between the k-points): 44 s on 4 vCPUs (Intel Xeon).", "r²SCAN single point with independent-particle optics (8 atoms, 100 k-points, 1 k-point for the optics, 38 empty bands): 12 s on 4 vCPUs (AMD EPYC).", "Together these used 9.3 vCPU-minutes."]}}